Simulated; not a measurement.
{"material": "amorphous SiO₂/largely crystalline HfO₂ with an oxide layer of 50% Mg and 50% Sr", "family": "dipole layers between amorphous silica and largely crystalline hafnia", "design": {"dopant": "Mg", "codopant": "Sr", "share": 50}, "added_cations_1e14_per_cm2": {"Mg": 3.63, "Sr": 3.63}, "method": "Learned potentials made this structure. NEP89 quenched the two films, and PET-MAD relaxed them, and then, with every mass set to 25 u, melted the middle of the stack at 5000 K, held it at 3200 K for 4.5 ps, cooled it to 1400 K in 9 ps and then to 100 K, and relaxed it. r²SCAN at 500 eV (PAW, Γ point, dipole correction) then relaxed it for up to 12 steps, towards 0.12 eV/Å. Atoms tagged 0 stayed where the potentials put them, and those tagged 2 moved as one body. The undoped stacks' and crystalline oxides' values were calculated beforehand in the DFT code, with the same PAW files. A threshold shift is the vacuum step of a blank, which is the same stack with a layer of HfO₂, less this stack's.", "check_against_measurements": "This method missed its check: for six elements, differences between mean shifts were 0.32 V off, where 0.25 was allowed and predicting no change gives 0.44. That supports a large change's direction, and not its size. The other quantities are unchecked. Measured with Sr alone, in other stacks: the most negative of five caps of unknown dose (Kirsch et al., Applied Physics Letters, 2008), whose shifts were 0.25 to 0.6 V in size (Sivasubramani et al., VLSI Symposium 2007).", "limits": "There is no silicon channel, gate metal or fixed charge, and the layer was put at the interface by hand. The potentials have no explicit long-range electrostatics. PET-MAD's energies favour large dipoles more than r²SCAN's do, so it probably exaggerates differences between layers. The slab's free faces can set its gap. The melt's height is fixed by an assumed volume for each oxide, which the added thickness mostly repeats.", "note": "This is one small glass. Its step scatters from glass to glass by 0.6 to 1.2 V, depending on the layer, so only the mean of many is a prediction. A state's shares are as the DFT code divides it among the atoms, and another division would give other shares.", "zero_of_the_shifts": "The blank only adds HfO₂ to HfO₂, which should shift nothing, yet its vacuum step lies 0.26 ± 0.05 V from that of the stack with no layer, for an unknown cause. So the zero of these shifts is unsure by about that much, and those from the blank were mostly more negative than the measured ones.", "threshold_shift_of_all_cells_V": {"mean": -0.717, "standard_error": 0.08, "cells": 128, "mean_from_the_stack_with_no_layer": -0.452}, "r2SCAN": {"vacuum_step_hafnia_less_silica_eV": 0.667, "slab_gap_eV": 3.498, "highest_filled_state_shares": {"O": 0.94, "Si": 0.0, "Hf": 0.06, "Mg": 0.0, "Sr": 0.0}, "lowest_empty_state_shares": {"O": 0.72, "Si": 0.2, "Hf": 0.02, "Mg": 0.02, "Sr": 0.05}, "threshold_shift_V": -1.758, "largest_force_left_eV_per_angstrom": 0.696, "dopants": {"Mg": {"effective_coordination_number": 4.16, "oxygen_bond_angstrom": 2.002, "share_of_its_oxygens_on_Si": 0.71, "share_of_its_oxygens_on_Hf": 0.57}, "Sr": {"effective_coordination_number": 5.1, "oxygen_bond_angstrom": 2.551, "share_of_its_oxygens_on_Si": 0.6, "share_of_its_oxygens_on_Hf": 0.55}}, "Si_O_Si_bridges": 39, "oxygens_on_one_Si": 18, "O_O_bonds": 0}, "structure_from_the_learned_potentials": {"cell_angstrom": [10.5, 10.5, 29.0], "elements": "O O O Si O O Si Si O O O O O O Si O O Si Si O O O Si O O Si Si Si Si O O O Si Si O O O O O O O O O Si O Si O O O O O O Si Si Si O Si O Si O Si O O Si O Si Si O O O O O O O Hf Hf O O O Hf O O O Hf O Hf Hf O O O O Hf O Hf O O Hf O Hf O Hf O O Hf O Hf O O O O O O Hf O O O O Hf Hf Hf O O O O O Hf O Hf O O O Hf Hf Hf O O Hf O Hf O O O O O Mg O Mg Sr O Mg O O Sr O Sr O O Mg Sr O", "tags": "0101010001001100011110011111000000101000011100110011001110000000111100112121111221111222211111112111122221221222211122112221111212112112212211211111111111111111", "positions_angstrom": [[1.491, 1.993, 9.051], [2.045, 4.379, 10.338], [9.067, 2.102, 5.546], [3.586, 9.716, 11.455], [9.126, 8.83, 7.703], [6.297, 7.692, 16.287], [10.117, 4.784, 8.427], [3.852, 3.66, 6.714], [1.049, 8.034, 7.77], [2.099, 6.912, 9.748], [8.272, 7.332, 5.703], [5.706, 0.946, 8.272], [7.85, 1.971, 10.031], [0.432, 10.194, 8.855], [5.2, 6.271, 7.329], [8.322, 10.027, 5.508], [3.523, 3.583, 8.275], [1.049, 0.675, 9.939], [5.437, 6.749, 15.285], [6.19, 6.68, 13.841], [6.97, 8.624, 12.055], [2.605, 4.09, 5.802], [10.39, 8.672, 8.706], [0.95, 6.15, 12.02], [8.458, 6.445, 12.151], [8.782, 1.653, 11.357], [6.624, 10.065, 11.583], [1.24, 5.755, 10.506], [1.323, 4.971, 6.177], [8.034, 4.657, 5.899], [4.728, 7.453, 6.323], [4.507, 6.543, 8.776], [7.152, 0.854, 9.024], [3.943, 8.838, 6.619], [2.926, 9.361, 12.851], [4.949, 4.838, 6.625], [10.228, 5.159, 9.986], [9.481, 3.463, 7.723], [6.614, 1.457, 5.827], [8.233, 0.871, 7.804], [0.058, 4.29, 5.437], [7.043, 10.025, 9.94], [3.926, 7.367, 15.184], [3.462, 7.683, 9.317], [1.112, 4.947, 7.805], [1.286, 8.006, 6.157], [10.283, 0.959, 11.014], [3.681, 2.704, 10.889], [4.82, 10.1, 6.192], [6.773, 6.34, 7.59], [9.203, 2.877, 12.318], [9.979, 8.06, 10.108], [9.26, 3.594, 6.106], [5.319, 1.043, 6.682], [2.706, 3.1, 9.608], [9.282, 3.43, 16.213], [3.61, 2.894, 12.565], [9.29, 6.03, 7.788], [9.034, 8.709, 6.079], [0.013, 8.662, 5.429], [8.076, 6.075, 6.706], [2.578, 8.879, 5.769], [1.52, 6.485, 5.68], [8.101, 0.973, 6.182], [5.036, 0.023, 11.639], [0.376, 0.314, 15.815], [7.807, 6.69, 13.639], [2.394, 0.027, 10.608], [3.565, 8.89, 8.198], [4.25, 2.17, 6.286], [4.036, 8.372, 10.641], [7.735, 0.675, 12.217], [6.79, 5.212, 22.864], [9.15, 4.462, 18.739], [4.078, 5.449, 22.964], [1.793, 8.38, 19.134], [0.96, 1.368, 16.946], [1.963, 7.04, 17.498], [4.101, 1.111, 15.437], [4.194, 1.546, 23.004], [8.102, 0.097, 23.006], [0.603, 10.02, 19.518], [0.087, 7.329, 19.569], [8.214, 8.581, 16.361], [6.744, 10.366, 19.375], [6.859, 7.139, 22.178], [1.296, 3.405, 21.395], [5.156, 7.162, 23.397], [10.375, 3.329, 22.984], [8.871, 1.404, 18.21], [0.402, 4.322, 13.985], [10.031, 5.238, 15.687], [8.325, 8.558, 18.397], [3.116, 1.054, 17.113], [8.307, 1.059, 20.713], [4.276, 5.203, 18.303], [9.452, 8.919, 22.799], [2.451, 6.552, 19.959], [2.346, 5.172, 18.407], [1.024, 6.911, 14.804], [6.651, 1.296, 17.962], [7.918, 7.897, 23.571], [8.205, 6.022, 21.033], [9.068, 4.948, 22.558], [5.585, 1.795, 21.571], [10.222, 3.037, 17.948], [2.608, 1.955, 21.922], [4.788, 5.236, 21.149], [3.239, 3.142, 16.715], [2.224, 4.861, 22.401], [2.872, 10.338, 23.163], [8.377, 8.852, 21.089], [6.28, 3.717, 21.416], [9.13, 6.663, 16.848], [3.048, 9.259, 20.655], [1.54, 3.55, 19.331], [10.151, 6.608, 23.044], [4.067, 8.776, 22.634], [4.559, 3.239, 15.293], [9.056, 10.193, 19.36], [4.525, 3.496, 23.478], [5.386, 10.356, 23.124], [7.913, 3.136, 22.462], [6.859, 6.237, 18.641], [5.348, 5.184, 15.813], [8.894, 6.407, 19.027], [2.785, 9.429, 17.574], [9.279, 1.641, 22.341], [4.68, 1.045, 18.235], [0.1, 0.191, 22.951], [6.209, 2.864, 16.507], [6.048, 4.641, 17.912], [6.722, 10.456, 21.498], [2.242, 8.102, 15.865], [0.903, 4.612, 17.044], [2.771, 7.189, 22.86], [1.581, 0.059, 21.43], [8.522, 7.976, 14.369], [1.187, 6.666, 21.652], [5.692, 8.61, 21.231], [0.279, 1.678, 20.878], [0.003, 5.001, 21.068], [0.729, 8.635, 21.767], [6.465, 3.303, 19.363], [3.067, 0.388, 13.981], [10.023, 9.582, 16.405], [1.9, 5.523, 13.645], [10.391, 8.333, 12.67], [3.389, 4.297, 13.425], [0.498, 2.452, 13.467], [2.34, 1.935, 13.013], [4.967, 2.436, 13.361], [5.538, 8.359, 18.692], [10.174, 1.057, 14.562], [7.622, 7.416, 10.136], [1.75, 10.068, 15.226], [7.215, 10.494, 16.506], [9.54, 4.843, 12.601], [7.886, 1.97, 14.761], [8.421, 5.316, 14.326]]}, "structure_after_r2SCAN": {"cell_angstrom": [10.5, 10.5, 29.0], "elements": "O O O Si O O Si Si O O O O O O Si O O Si Si O O O Si O O Si Si Si Si O O O Si Si O O O O O O O O O Si O Si O O O O O O Si Si Si O Si O Si O Si O O Si O Si Si O O O O O O O Hf Hf O O O Hf O O O Hf O Hf Hf O O O O Hf O Hf O O Hf O Hf O Hf O O Hf O Hf O O O O O O Hf O O O O Hf Hf Hf O O O O O Hf O Hf O O O Hf Hf Hf O O Hf O Hf O O O O O Mg O Mg Sr O Mg O O Sr O Sr O O Mg Sr O", "tags": "0101010001001100011110011111000000101000011100110011001110000000111100112121111221111222211111112111122221221222211122112221111212112112212211211111111111111111", "positions_angstrom": [[1.491, 1.993, 9.051], [2.075, 4.391, 10.32], [9.067, 2.102, 5.546], [3.59, 9.69, 11.432], [9.126, 8.83, 7.703], [5.801, 7.344, 15.918], [10.117, 4.784, 8.427], [3.852, 3.66, 6.714], [1.049, 8.034, 7.77], [2.08, 6.884, 9.666], [8.272, 7.332, 5.703], [5.706, 0.946, 8.272], [7.757, 1.96, 10.054], [0.46, 10.187, 8.797], [5.2, 6.271, 7.329], [8.322, 10.027, 5.508], [3.523, 3.583, 8.275], [1.027, 0.656, 9.923], [5.155, 6.261, 14.88], [6.004, 6.292, 13.486], [6.795, 8.456, 11.874], [2.605, 4.09, 5.802], [10.39, 8.672, 8.706], [1.015, 6.225, 11.995], [8.365, 6.266, 11.933], [8.719, 1.538, 11.342], [6.568, 9.929, 11.427], [1.265, 5.764, 10.507], [1.323, 4.971, 6.177], [8.034, 4.657, 5.899], [4.728, 7.453, 6.323], [4.507, 6.543, 8.776], [7.152, 0.854, 9.024], [3.943, 8.838, 6.619], [3.062, 9.3, 12.865], [4.949, 4.838, 6.625], [10.248, 5.126, 9.989], [9.481, 3.463, 7.723], [6.614, 1.457, 5.827], [8.233, 0.871, 7.804], [0.058, 4.29, 5.437], [7.086, 9.949, 9.817], [3.584, 6.68, 14.585], [3.444, 7.67, 9.31], [1.112, 4.947, 7.805], [1.286, 8.006, 6.157], [10.192, 0.915, 10.887], [3.511, 2.552, 10.899], [4.82, 10.1, 6.192], [6.773, 6.34, 7.59], [9.034, 2.737, 12.334], [9.965, 8.056, 10.095], [9.26, 3.594, 6.106], [5.319, 1.043, 6.682], [2.674, 3.08, 9.602], [9.324, 2.964, 15.615], [3.274, 2.624, 12.554], [9.29, 6.03, 7.788], [9.034, 8.709, 6.079], [0.013, 8.662, 5.429], [8.076, 6.075, 6.706], [2.578, 8.879, 5.769], [1.52, 6.485, 5.68], [8.101, 0.973, 6.182], [5.034, 0.008, 11.41], [-0.041, -0.159, 15.549], [7.62, 6.424, 13.382], [2.324, -0.047, 10.631], [3.565, 8.89, 8.198], [4.25, 2.17, 6.286], [3.989, 8.318, 10.645], [7.694, 0.472, 12.116], [6.462, 4.317, 22.433], [8.377, 4.071, 17.95], [3.75, 4.554, 22.533], [1.54, 7.559, 18.744], [0.532, 0.948, 16.615], [2.292, 6.494, 17.142], [3.591, 0.766, 15.51], [3.867, 0.651, 22.572], [7.774, -0.798, 22.575], [0.39, 9.247, 19.069], [-0.166, 6.572, 19.076], [7.697, 8.213, 16.104], [6.114, 9.722, 18.99], [6.532, 6.244, 21.747], [0.968, 2.51, 20.964], [4.829, 6.267, 22.966], [10.048, 2.434, 22.552], [8.513, 1.09, 17.839], [0.332, 4.277, 13.797], [9.832, 5.072, 15.466], [8.012, 8.143, 18.106], [2.604, 0.811, 17.166], [7.988, 0.179, 20.246], [4.21, 4.339, 17.94], [9.125, 8.024, 22.368], [2.139, 5.697, 19.564], [2.257, 4.376, 17.999], [0.743, 6.691, 14.834], [6.16, 0.791, 17.832], [7.591, 7.002, 23.14], [7.877, 5.127, 20.602], [8.74, 4.054, 22.127], [5.258, 0.901, 21.14], [9.8, 2.693, 17.516], [2.281, 1.06, 21.491], [4.461, 4.341, 20.718], [2.638, 2.905, 16.392], [1.896, 3.966, 21.97], [2.545, 9.443, 22.732], [8.05, 7.958, 20.658], [5.952, 2.822, 20.985], [8.697, 6.357, 16.539], [2.762, 8.383, 20.225], [1.356, 2.666, 18.817], [9.824, 5.714, 22.613], [3.74, 7.881, 22.202], [4.202, 2.877, 15.208], [8.964, 9.774, 18.729], [4.198, 2.601, 23.047], [5.058, 9.462, 22.693], [7.585, 2.241, 22.031], [6.429, 5.898, 18.394], [5.248, 4.744, 15.511], [8.455, 6.066, 18.704], [2.46, 9.054, 17.245], [8.952, 0.746, 21.909], [4.191, 0.918, 18.211], [-0.227, -0.704, 22.52], [5.886, 2.366, 16.278], [6.094, 4.131, 17.604], [6.394, 9.561, 21.067], [2.213, 7.767, 15.604], [0.447, 4.403, 17.002], [2.444, 6.294, 22.428], [1.254, -0.836, 20.999], [8.214, 7.744, 14.151], [0.86, 5.772, 21.221], [5.365, 7.715, 20.799], [-0.068, 0.797, 20.414], [-0.329, 4.072, 20.562], [0.402, 7.74, 21.336], [6.31, 2.636, 19.009], [2.6, 0.236, 13.966], [9.512, 9.321, 16.326], [1.906, 5.41, 13.597], [10.207, 8.29, 12.685], [3.258, 4.024, 13.39], [0.093, 2.365, 13.796], [1.907, 1.807, 12.982], [4.516, 1.934, 13.37], [4.905, 7.719, 18.386], [9.798, 0.555, 14.263], [7.626, 7.347, 9.994], [1.238, 9.518, 14.891], [6.798, 10.082, 16.25], [9.449, 4.664, 12.436], [7.519, 1.448, 14.624], [8.261, 5.089, 14.083]]}, "run_times": ["melt and quench of 2 cells with the learned potential PET-MAD, 64 runs (160 atoms): 1,977 to 6,755 s each on 4 vCPUs (AMD EPYC, Intel Xeon).", "r²SCAN relaxation, 128 runs (160 atoms): 87 to 1,146 s each on 16 vCPUs (AMD EPYC, Intel Xeon).", "HSE06 single point, 4 runs (160 atoms): 406 to 487 s each on 16 vCPUs (AMD EPYC)."]}